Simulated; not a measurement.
{"formula": "Co3(BO3)2", "space_group": "P2_12_12", "property": "a calculation that gave no result", "of": {"calculation": "magnetocrystalline anisotropy", "settings": {"functional": "r2SCAN", "self-consistent": false}}, "method": {"name": "magnetocrystalline anisotropy, for the crystal as relaxed in r²SCAN+U (U = 2.3 eV on Co)", "program": "dft"}, "notes": ["The remaining notes are on the crystal's structure and ground state.", "The crystal's structure is within 0.1 Å of space group Pnnm.", "In our tests on oxides, the gap in r²SCAN with a U missed measured ones by 0.5 eV on average, and was about as often too wide as too narrow.", "r²SCAN+U can choose the wrong magnetic order, or give one to a crystal that really has none.", "With a U, an order of the d orbitals can distort a crystal far more than it really does."], "structure": {"cell": {"a": 4.536, "b": 5.479, "c": 8.44}, "sites": [["Co", "2a", 0, 0, 0.061], ["Co", "2a", 0, 0, 0.4321], ["Co", "2b", 0, 0.5, 0.2519], ["B", "4c", 0.0412, 0.7458, 0.7493], ["O", "4c", 0.1936, 0.793, 0.6101], ["O", "4c", 0.1993, 0.7921, 0.8871], ["O", "4c", 0.2485, 0.8177, 0.2485]], "relaxed_in": "r²SCAN+U (U = 2.3 eV on Co)", "starting_structure": "a measured one from the Crystallography Open Database"}, "ground_state": {"method": "r²SCAN+U", "program": "dft", "energy_above_hull_meV_per_atom": 10, "magnetic_order": "antiferromagnetic"}, "notes_on_the_results": {"notes": ["The anisotropy is not settled, since the spins' response to spin–orbit coupling comes out unstable. An unstable response may be the method's fault, or the calculated collinear order may be no minimum.", "The remaining notes are on the crystal's structure and ground state.", "The crystal's relaxation began in space group Pnnm with 22 atoms in the primitive cell, and didn't keep that symmetry."]}, "run_times": {"this_calculation": ["r²SCAN single point with force-theorem magnetic anisotropy, stopped by an error, 3 runs (44 atoms, 30 k-points, spin-polarised): 4.4 to 9.6 min each on 16 vCPUs, summing to 21 min."]}}